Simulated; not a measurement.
{"formula": "Y2PdGa6", "space_group": "P-3m1", "property": "plasma frequency and Fermi velocity", "method": {"name": "r²SCAN", "program": "The DFT code and BoltzTraP2 26.3.1", "known_error": "In our tests on 28 metals, its plasma frequencies missed the measured ones by 13% in the median and were mostly too high, most of all in the magnets Fe and FeSn, at 1.7 and 2.6 times the measured."}, "notes": ["BoltzTraP2 interpolated the bands from 2780 irreducible k-points. The sums over the Fermi surface are at 300 K, without spin–orbit coupling. The plasma frequency is Drude's, unscreened. All electrons are taken to have one mean free path λ, which isn't calculated. Correlations that make electrons heavier are left out."], "structure": {"cell": {"a": 5.804, "c": 5.69}, "sites": [["Y", "2d", "1/3", "2/3", 0.1453], ["Pd", "1a", 0, 0, 0], ["Ga", "6i", 0.177, 0.823, 0.6752]], "relaxed_in": "r²SCAN", "starting_structure": "a calculated one from the Alexandria database"}, "values": {"plasma_frequency_eV": 4.22, "rms_fermi_velocity_1e5_m_per_s": 5.83, "resistivity_times_mean_free_path_1e-16_ohm_m2": 17.4, "lowest_plasma_frequency_eV": 3.83, "highest_plasma_frequency_eV": 4.4, "resistivity_times_mean_free_path_along_best_axis_1e-16_ohm_m2": 16.9, "resistivity_times_mean_free_path_along_worst_axis_1e-16_ohm_m2": 18.5}, "ground_state": {"method": "r²SCAN", "program": "dft", "energy_above_hull_meV_per_atom": 43, "magnetic_order": "none"}, "notes_on_the_results": {"notes": ["The plasma frequency is 4.40 eV in the ab plane and 3.83 along c, with a root mean square of 4.22. On their own k-mesh, these sums have 0.37 states per eV and atom at the Fermi level.", "The resistivity times λ is 16.9 × 10⁻¹⁶ Ω m² in the ab plane and 18.5 along c, with a harmonic mean of 17.4.", "The remaining notes are on the crystal's structure and ground state.", "Another structure of this formula, one built by analogy with a form of Sm₂PdGa₆, in space group Fm-3m, lies 20 meV per atom below the crystal."]}, "run_times": {"this_property": ["r²SCAN single point with band energies (9 atoms, 336 k-points, bands at 62 k-points): 16 s on 4 vCPUs (Intel Xeon).", "r²SCAN single point with band energies, 9 runs (9 atoms, 336 k-points): from 7 s (bands at 162 k-points) to 59 s (bands at 1,390 k-points) on 16 vCPUs, summing to 3.8 min.", "BoltzTraP2, band interpolation and Boltzmann transport, 5 runs (9 atoms): from 6 s (4 bands, 62 irreducible k-points) to 53 s (5 bands, 2,780 irreducible k-points) on 4 vCPUs (AMD EPYC), summing to 88 s.", "Together these used 68 vCPU-minutes."]}}